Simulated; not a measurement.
{"material": "amorphous Sb₃₁Te₃₇Se₃₂", "family": "selector and phase-change alloys", "design": {"base": "Sb", "second": "Te", "second_percent": 37, "third": "Se", "third_percent": 32, "fourth": null, "fourth_percent": 0}, "nominal_atomic_percent": {"Sb": 31.0, "Se": 32.0, "Te": 37.0}, "method": "One cell of this glass, which learned potentials quenched from the melt and DFT then relaxed. One cell's values scatter about the glass's. The melts were cooled under a load, which was chosen to bring six trial glasses near their measured densities. So fast a quench leaves more disorder than a real glass has, and the composition may really crystallise or unmix. The cells were relaxed in r²SCAN+rVV10 at one k-point, without spin, first by VASP and then more tightly by our DFT code, which moved this cell's atoms by up to 0.63 Å. The density, the neighbours, the spectrum and HSE06's levels are our DFT code's, of the cells as it left them. The moduli, the formation energy and any dielectric constant are VASP's, of the cells as VASP had left them. A cell counts as relaxed if no force is over 0.15 eV/Å. A learned potential proposes how the ions follow a strain or a field, and directions in which it slides are pinned. That can leave one cell's modulus a fifth too high. The moduli are Voigt's averages, an upper bound. Neighbours are counted within 0.4 Å of the sum of their covalent radii but not across four-membered rings, and their means are over the atoms. The mean bond length averages each kind of bond's median. The formation energy is from the elements' crystals and molecules, whose runs had their own cutoff and k-meshes, with no correction. The electrons' responses are plain r²SCAN's. The spectrum is our DFT code's, of independent electrons on a 2×2×2 mesh, with the empty bands raised by HSE06's shift. Tauc's line is fitted where α is 100,000 to 400,000 per cm. The index is at 1550 nm, from that spectrum alone. The index leaves out the defects' absorption, below the Tauc gap or under 0.25 eV in r²SCAN. From that cut up to the foot of the range of Tauc's fit, or to 0.2 eV above the cut if that is higher, ε₂ is capped by a curve of Tauc's form, (1 − cut/E)², which is scaled to meet the spectrum there, so that ε₂ falls to zero with no step. That shape is a choice. The cut, and the share of ε₂ that the cap keeps, are the whole glass's. A nearly gapless cell's index can be a fifth from the others'. In plain r²SCAN this cell's gap is 0.40 eV at Γ, but 0.29 eV on the spectrum's mesh, so a gap at Γ overstates its band gap.", "check_against_measurements": {"summary": "Against measurements on chalcogenide films and glasses, this method's mean error, and its root-mean-square error in a change, were: density 3% low and 4% (32 cases, and 1 with no value); Young's modulus 14% low and 20% (32 cases); index 7% high and 11% (18 cases); dielectric constant κ 4% high and 24% (8 cases, and 2 with no value); Tauc gap 22% low and 29% (27 cases). Over amorphous materials of all sorts, they were 1% high and 2% for 50 bond lengths, and 1% high and 13% for 53 coordination numbers. Between like materials the Tauc gap did no better than predicting no change. There were too few cases to judge dielectric constant κ. No formation energy or thermal conductivity was compared. The check didn't have the cap on the spectrum, or our DFT code's relaxation, spectra and levels, so the errors with those are untested.", "properties": {"density": {"bar": "met", "least_change_taken_as_resolved": "10%"}, "Young's modulus": {"bar": "missed, with an error in a change of 20%, against a bar of 13% and 44% for predicting no change", "least_change_taken_as_resolved": "22%"}, "refractive index": {"bar": "missed, with an error in a change of 11%, against a bar of 3.5% and 22% for predicting no change", "least_change_taken_as_resolved": "13%"}, "mean bond length": {"bar": "missed, with an error in a change of 2.7% among films, against a bar of 2% and 22% for predicting no change", "least_change_taken_as_resolved": "4%"}, "mean coordination number": {"bar": "missed, with an error in a change of 13% (15% among films), against a bar of 10% and 69% for predicting no change", "least_change_taken_as_resolved": "17%"}}, "failed": {"Tauc gap, between like materials": "an error in a change of 29%, against a bar of 9% and 24% for predicting no change"}}, "atoms_in_the_cell": {"Sb": 30, "Se": 31, "Te": 36}, "density_g_per_cm3": 5.521, "youngs_modulus_gpa": null, "mean_coordination": 2.536, "mean_bond_length_angstrom": 2.742, "formation_energy_ev_per_atom": -0.074, "refractive_index": 3.935, "tauc_gap_ev": 0.943, "bulk_modulus_gpa": null, "shear_modulus_gpa": null, "hse06_gap_between_levels_at_gamma_ev": 0.592, "failures": ["It gave no response to a field. As VASP had left it, its gap in r²SCAN is under 0.25 eV, which is too narrow for a finite field."], "structure_from_the_learned_potential": {"cubic_cell_side_angstrom": 14.586, "positions_angstrom": {"Sb": [[0.927, 8.75, 7.774], [3.4, 13.707, 10.74], [14.225, 5.999, 3.593], [11.128, 13.667, 11.199], [7.814, 10.884, 2.596], [5.546, 10.062, 8.322], [12.388, 9.087, 5.696], [3.914, 12.046, 0.147], [1.026, 2.476, 5.156], [12.097, 3.942, 6.225], [14.151, 11.944, 8.924], [13.473, 6.589, 13.915], [7.519, 3.985, 3.225], [10.623, 11.69, 0.416], [12.657, 0.534, 7.872], [5.849, 6.88, 11.046], [12.635, 9.834, 12.206], [2.894, 13.898, 4.068], [10.032, 7.518, 3.092], [9.097, 5.034, 14.304], [13.078, 0.27, 3.287], [2.838, 2.64, 8.632], [6.824, 10.089, 12.718], [3.201, 5.887, 2.11], [0.099, 0.978, 11.459], [3.007, 3.609, 13.316], [2.818, 8.504, 13.618], [14.327, 12.688, 0.483], [3.852, 9.869, 4.926], [8.656, 5.991, 6.768]], "Se": [[4.334, 5.723, 13.887], [1.14, 0.095, 9.202], [9.903, 4.941, 4.698], [14.474, 3.209, 7.39], [11.331, 7.709, 12.952], [2.119, 11.037, 13.174], [1.113, 4.303, 0.439], [9.234, 9.255, 1.096], [13.143, 3.529, 3.816], [7.746, 7.641, 12.743], [3.39, 1.713, 6.291], [2.21, 0.122, 12.923], [0.619, 0.79, 1.867], [1.984, 5.441, 4.528], [0.296, 10.276, 5.74], [13.527, 6.712, 6.049], [13.184, 12.304, 2.819], [12.298, 8.847, 3.113], [11.914, 1.541, 10.226], [4.704, 9.275, 11.345], [13.266, 10.241, 0.159], [14.562, 14.534, 5.387], [10.215, 11.083, 12.484], [5.31, 9.877, 0.497], [6.303, 10.032, 5.774], [10.892, 1.572, 6.265], [7.43, 5.92, 1.515], [7.043, 7.745, 8.849], [1.716, 10.622, 9.498], [13.612, 12.683, 11.421], [8.117, 12.691, 0.768]], "Te": [[8.302, 4.401, 10.878], [6.794, 2.607, 6.919], [3.48, 7.975, 6.977], [11.385, 5.52, 1.391], [4.305, 1.696, 0.504], [4.679, 3.019, 2.871], [8.817, 2.594, 8.787], [5.947, 5.54, 5.108], [13.958, 2.392, 0.097], [7.661, 13.354, 10.182], [12.691, 4.212, 12.475], [2.838, 12.297, 6.484], [8.277, 13.329, 5.999], [6.734, 3.184, 12.954], [8.394, 1.083, 13.558], [9.323, 8.584, 6.027], [4.699, 4.767, 8.415], [11.943, 14.33, 14.207], [9.881, 2.58, 0.831], [12.032, 9.703, 8.997], [10.776, 5.344, 8.909], [5.069, 13.136, 7.903], [5.43, 13.266, 2.95], [5.914, 13.316, 12.369], [5.257, 7.588, 3.297], [10.879, 12.799, 8.349], [9.966, 11.973, 4.304], [4.785, 1.519, 10.268], [8.017, 10.596, 9.668], [0.603, 7.81, 11.876], [1.522, 8.175, 1.609], [6.931, 0.527, 4.37], [2.824, 6.228, 9.875], [2.109, 11.695, 2.386], [0.427, 3.965, 10.942], [12.918, 7.027, 9.394]]}}, "structure_relaxed_by_dft": {"cubic_cell_side_angstrom": 14.762, "positions_angstrom": {"Sb": [[0.843, 8.726, 8.044], [3.24, 13.85, 11.085], [14.488, 5.838, 3.542], [11.255, 13.969, 11.274], [7.984, 10.984, 2.6], [5.511, 10.662, 8.284], [12.592, 8.699, 5.822], [3.848, 12.299, 0.257], [0.994, 2.217, 5.34], [12.14, 3.917, 6.181], [14.108, 12.092, 8.881], [13.661, 6.865, 14.127], [7.471, 3.868, 3.183], [10.821, 11.892, 0.389], [12.984, 0.672, 7.927], [6.095, 7.821, 10.75], [12.734, 10.051, 12.311], [3.052, 14.013, 4.217], [10.202, 7.662, 2.959], [9.207, 5.102, 14.536], [13.179, 0.156, 3.349], [2.796, 2.722, 8.942], [6.744, 10.458, 13.096], [3.338, 6.16, 2.045], [14.681, 1.043, 11.633], [2.961, 2.928, 13.258], [2.779, 8.658, 13.809], [14.527, 12.885, 0.55], [3.733, 9.483, 5.218], [8.723, 5.865, 6.732]], "Se": [[4.54, 5.198, 13.298], [1.185, 0.32, 9.451], [9.989, 4.856, 4.684], [14.53, 3.075, 7.487], [11.5, 7.868, 13.11], [2.073, 11.137, 13.504], [1.468, 4.033, 0.448], [9.352, 9.302, 1.066], [13.328, 3.444, 3.879], [7.294, 7.726, 12.976], [3.359, 1.801, 6.59], [2.003, 0.085, 13.272], [0.553, 0.741, 1.975], [2.175, 5.346, 4.234], [0.054, 10.161, 5.993], [13.983, 6.446, 6.014], [13.318, 12.377, 2.823], [12.534, 8.852, 3.242], [12.127, 1.642, 10.302], [4.711, 9.925, 11.47], [13.412, 10.457, 0.06], [14.707, 14.515, 5.45], [10.372, 11.325, 12.613], [5.304, 10.153, 0.546], [5.961, 10.676, 5.693], [11.118, 1.484, 6.284], [7.476, 5.914, 1.58], [7.545, 8.315, 8.25], [1.456, 10.729, 9.607], [13.749, 12.92, 11.398], [8.243, 12.735, 0.71]], "Te": [[8.429, 4.686, 10.664], [6.668, 2.692, 7.15], [3.42, 7.702, 7.434], [11.497, 5.633, 1.444], [5.192, 1.671, 0.164], [4.727, 3.006, 2.522], [8.923, 2.697, 8.822], [6.01, 5.228, 5.281], [14.172, 2.498, 0.221], [7.629, 13.665, 10.462], [13.062, 4.387, 12.741], [2.719, 12.507, 6.636], [8.346, 13.371, 5.937], [7.085, 3.118, 13.005], [8.996, 1.174, 13.472], [8.889, 8.535, 5.971], [5.206, 4.534, 8.966], [12.176, 14.454, 14.448], [10.144, 2.682, 0.794], [11.778, 10.357, 8.969], [10.932, 5.573, 9.0], [4.868, 13.486, 8.143], [5.549, 13.472, 2.988], [5.863, 13.488, 12.65], [5.337, 7.577, 3.597], [10.883, 13.205, 8.499], [10.124, 12.035, 4.304], [4.662, 1.518, 10.634], [7.986, 10.973, 9.61], [0.606, 7.96, 12.094], [1.523, 8.317, 1.614], [7.293, 0.439, 4.198], [3.732, 6.102, 11.058], [2.282, 11.793, 2.617], [0.574, 3.962, 11.21], [12.798, 7.506, 9.407]]}}, "structure_as_vasp_had_left_it": {"cubic_cell_side_angstrom": 14.741, "positions_angstrom": {"Sb": [[0.862, 8.679, 8.081], [3.249, 13.79, 11.032], [14.453, 5.872, 3.587], [11.231, 13.894, 11.24], [7.964, 11.115, 2.635], [5.52, 10.583, 8.443], [12.557, 8.661, 5.905], [3.907, 12.199, 0.216], [0.931, 2.222, 5.271], [12.127, 3.984, 6.236], [14.1, 12.0, 8.874], [13.702, 6.692, 14.167], [7.459, 3.957, 3.129], [10.797, 11.862, 0.441], [12.91, 0.664, 7.924], [6.383, 7.49, 10.871], [12.778, 9.982, 12.393], [2.962, 13.952, 4.195], [10.171, 7.581, 3.078], [9.265, 5.113, 14.518], [13.102, 0.143, 3.333], [2.702, 2.617, 8.843], [6.908, 10.447, 13.038], [3.285, 6.127, 2.025], [14.65, 0.961, 11.605], [2.875, 2.913, 13.201], [2.824, 8.568, 13.842], [14.527, 12.845, 0.556], [3.745, 9.652, 5.25], [8.651, 6.15, 6.627]], "Se": [[4.385, 5.225, 13.087], [1.127, 0.229, 9.383], [9.992, 4.99, 4.659], [14.494, 3.1, 7.459], [11.549, 7.797, 13.215], [2.135, 11.036, 13.433], [1.411, 4.006, 0.44], [9.34, 9.39, 1.204], [13.252, 3.481, 3.886], [7.872, 7.927, 12.941], [3.321, 1.754, 6.477], [1.987, 0.066, 13.221], [0.533, 0.733, 2.007], [2.165, 5.286, 4.23], [0.043, 10.156, 6.068], [14.01, 6.418, 6.094], [13.307, 12.347, 2.837], [12.523, 8.767, 3.333], [12.047, 1.602, 10.311], [4.901, 9.604, 11.501], [13.426, 10.407, 0.156], [14.609, 14.5, 5.459], [10.408, 11.231, 12.639], [5.423, 10.109, 0.545], [6.044, 10.608, 5.834], [11.024, 1.562, 6.319], [7.497, 5.997, 1.5], [7.485, 8.334, 8.659], [1.477, 10.673, 9.658], [13.726, 12.85, 11.399], [8.278, 12.833, 0.702]], "Te": [[8.236, 4.715, 10.581], [6.712, 2.75, 7.002], [3.439, 7.754, 7.371], [11.609, 5.408, 1.37], [5.137, 1.689, 0.126], [4.732, 3.035, 2.496], [8.946, 2.797, 8.644], [5.985, 5.393, 5.193], [14.126, 2.383, 0.158], [7.584, 13.806, 10.453], [13.033, 4.3, 12.691], [2.706, 12.443, 6.652], [8.32, 13.54, 5.962], [6.963, 3.211, 12.914], [8.949, 1.306, 13.278], [9.071, 8.719, 5.623], [5.046, 4.528, 8.862], [12.158, 14.437, 14.41], [9.859, 2.568, 0.862], [11.8, 10.215, 9.06], [10.876, 5.604, 8.947], [4.862, 13.452, 8.136], [5.476, 13.454, 2.978], [5.807, 13.502, 12.635], [5.269, 7.662, 3.489], [10.927, 13.114, 8.428], [10.125, 12.257, 4.312], [4.6, 1.526, 10.578], [7.997, 11.103, 9.722], [0.715, 7.787, 12.094], [1.43, 8.266, 1.613], [7.124, 0.538, 4.197], [3.581, 6.1, 10.818], [2.252, 11.718, 2.556], [0.549, 3.895, 11.106], [12.775, 7.434, 9.597]]}}, "notes_on_the_results": {"why_null": "Values of youngs_modulus_gpa, bulk_modulus_gpa and shear_modulus_gpa that aren't known to be sound are left out."}, "run_times": ["melt and quench on a learned NEP in LAMMPS, and an anneal on PET-MAD-S 1.6, 6 runs (97 to 103 atoms): 1,170 to 1,366 s each on 4 vCPUs (AMD EPYC).", "r²SCAN+rVV10 relaxation in our DFT code, 5 runs (97 to 103 atoms): 94 to 288 s each on 8 vCPUs (AMD EPYC, Intel Xeon).", "r²SCAN optical spectrum and HSE06 levels in our DFT code, 5 runs (97 to 103 atoms): 134 to 300 s each on 16 vCPUs (AMD EPYC, Intel Xeon)."]}